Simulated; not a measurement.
{"formula": "BSe", "space_group": "P-3m1", "property": "electronic permittivity and Born charges", "method": {"name": "HSE06 perturbation theory, with the ions held, on the structure from r²SCAN+rVV10", "program": "dft", "known_error": "In our tests of HSE06 on 19 crystals without moments, the electronic permittivity was typically 2% from the measured one, and at worst 35% too low."}, "notes": ["The indices and the reflectance, at normal incidence, hold well below the gap and above the vibrations, and the polarisability is by Clausius and Mossotti's relation. A single permittivity is a mean over directions, and the single index and the reflectance follow from the mean electronic permittivity. The principal indices are listed lowest first, and the birefringence is their spread.", "Tensors have x along a and y in the plane of a and b, and a Born tensor is that of the atom at its site's listed position, with a row for each direction of the field.", "The structure's stability wasn't tested in HSE06.", "The remaining notes are on the crystal's structure and ground state.", "The gap in r²SCAN+rVV10 is typically 20 to 30% too narrow, by our tests."], "values": {"electronic_permittivity": 6.5, "refractive_index": 2.55, "principal_refractive_indices": [2.048, 2.767, 2.767], "birefringence": 0.718, "reflectance_below_the_gap": 0.191, "electronic_polarisability_Å3_per_formula_unit": 5.09, "electronic_permittivity_tensor": [[7.66, 0, 0], [0, 7.66, 0], [0, 0, 4.2]], "born_charges_e": [{"site": "B", "mean": 0.73, "tensor": [[1.05, 0, 0], [0, 1.05, 0], [0, 0, 0.1]]}, {"site": "Se", "mean": -0.73, "tensor": [[-1.05, 0, 0], [0, -1.05, 0], [0, 0, -0.1]]}]}, "structure": {"cell": {"a": 3.256, "c": 7.17}, "sites": [["B", "2c", 0, 0, 0.1172], ["Se", "2d", "1/3", "2/3", 0.2454]], "relaxed_in": "r²SCAN+rVV10", "starting_structure": "a calculated one from the Alexandria database"}, "ground_state": {"method": "r²SCAN+rVV10", "program": "dft", "energy_above_hull_meV_per_atom": 15, "magnetic_order": "none"}, "notes_on_the_results": {"notes": ["The remaining notes are on the crystal's structure and ground state.", "The crystal's relaxation began in space group C2/m with 4 atoms in the primitive cell, and ended within 0.03 Å of the higher symmetry of space group P-3m1.", "The crystal lies 15 meV per atom above another structure of this formula, one from our own calculations in space group C2/m."]}, "run_times": {"this_property": ["HSE06 single point (4 atoms, 50 k-points): 5 s on 16 vCPUs (Intel Xeon).", "HSE06 DFPT permittivity and Born charges with their ground state (4 atoms, 50 k-points, 864-point k-mesh for the field's response in a reduced basis, 1,176-point k-mesh for the sum of the electric susceptibility, 32-point k-mesh for the exact exchange in that response): 7.8 min on 16 vCPUs (Intel Xeon).", "Together these used 2.1 vCPU-hours."]}}